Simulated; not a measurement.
{"formula": "C7H5ClO2Ru", "space_group": "P2_1/c", "property": "orbital make-up of the electronic states", "method": {"name": "r²SCAN+rVV10, with Löwdin's projections of the states", "program": "our DFT code", "known_error": "In our tests on 61 crystals, our DFT code and VASP agreed within 0.05 eV on a centre and 1 point on a share nine times in ten, but another choice of orbitals often changes a share by 10 to 60% of itself, and typically moves a centre by 0.1 eV, or by 0.3 for an early metal's d and 0.7 for a metal's p."}, "notes": ["Our DFT code projects the states on free atoms' orbitals, made orthogonal by Löwdin's method, and our own script averages over energy, so counts and shares are approximate.", "A shell's centre is the mean energy of the middle 80% of its filled states, over all its element's atoms, and its marks are the means around their 10% and 90% points. Its count includes its share of the bonds, so a formally empty shell has one too.", "What a shell has below the lowest energy that is counted, as in the 2s bands of N, O and F, is left out, so its count can be short.", "Energies are from the valence-band top, and states are counted down to −12 eV. A shell may have gaps between its marks, so its centre is a mean and needn't be a level. Weight in a distant band can pull a mark far out, and the centre too.", "The shares of the highest filled and the lowest empty state are means over any states that are degenerate with them. Those within 0.3 eV can differ, since a flatter band nearby can outweigh that state.", "The rest of the states lies in shells that aren't named, such as most elements' outer s, or in no orbital, as between the atoms. Most metals' empty p shells aren't projected on, so their neighbours' counts and shares take in part of that weight.", "The remaining notes are on the crystal's structure and ground state.", "In a crystal of molecules, the gap in r²SCAN+rVV10 was typically 35 to 45% narrower than by G₀W₀ in our tests."], "values": {"filled_shells": {"Ru 4d": {"electrons_per_atom": 6.8, "centre_eV": -2.53, "lower_mark_eV": -7.0, "upper_mark_eV": -0.2}, "H 1s": {"electrons_per_atom": 0.7, "centre_eV": -6.49, "lower_mark_eV": -9.1, "upper_mark_eV": -4.4}, "C 2p": {"electrons_per_atom": 2.6, "centre_eV": -5.24, "lower_mark_eV": -8.8, "upper_mark_eV": -1.8}, "O 2p": {"electrons_per_atom": 4.4, "centre_eV": -6.26, "lower_mark_eV": -9.0, "upper_mark_eV": -3.2}, "Cl 3p": {"electrons_per_atom": 5.5, "centre_eV": -1.74, "lower_mark_eV": -3.1, "upper_mark_eV": -0.2}}, "shares_within_0.3_eV_of_the_valence_band_top_percent": {"Ru 4d": 38, "Cl 3p": 32, "C 2p": 21, "O 2p": 4, "the rest": 4}, "shares_within_0.3_eV_of_the_conduction_band_bottom_percent": {"Ru 4d": 41, "C 2p": 29, "Cl 3p": 15, "O 2p": 3, "the rest": 12}, "shares_of_the_highest_filled_state_percent": {"Ru 4d": 38, "Cl 3p": 32, "C 2p": 21, "O 2p": 5, "the rest": 4}, "shares_of_the_lowest_empty_state_percent": {"Ru 4d": 40, "C 2p": 28, "Cl 3p": 16, "O 2p": 3, "the rest": 12}}, "structure": {"cell": {"a": 6.449, "b": 10.377, "c": 11.846, "beta": 97.42}, "sites": [["Ru", "4e", 0.058, 0.2403, 0.4167], ["H", "4e", 0.1174, 0.6817, 0.3798], ["H", "4e", 0.2064, 0.574, 0.9504], ["H", "4e", 0.1867, 0.5258, 0.5637], ["H", "4e", 0.312, 0.6716, 0.7463], ["H", "4e", 0.3153, 0.5808, 0.1777], ["C", "4e", 0.1694, 0.7118, 0.4662], ["C", "4e", 0.2158, 0.6585, 0.0043], ["C", "4e", 0.2048, 0.6293, 0.563], ["C", "4e", 0.2258, 0.1285, 0.8702], ["C", "4e", 0.2698, 0.7069, 0.6609], ["C", "4e", 0.2772, 0.663, 0.1233], ["C", "4e", 0.2648, 0.1902, 0.5333], ["O", "4e", 0.3244, 0.0428, 0.8466], ["O", "4e", 0.3804, 0.1594, 0.6105], ["Cl", "4e", 0.1745, 0.089, 0.2831]], "relaxed_in": "r²SCAN+rVV10", "starting_structure": "a measured one from the Crystallography Open Database"}, "ground_state": {"method": "r²SCAN+rVV10", "program": "our DFT code", "energy_above_hull_meV_per_atom": 228, "magnetic_order": "none"}, "notes_on_the_results": {"notes": ["The remaining notes are on the crystal's structure and ground state.", "Its volume ends 8% smaller than in the measured structure from which it began. The calculation leaves out thermal and zero-point expansion."]}, "run_times": {"this_property": ["Our DFT code, r²SCAN+rVV10 single point with density of states (64 atoms, 36 k-points, 270-point k-mesh for the density of states): 3.9 min on 16 vCPUs (Intel Xeon)."]}}